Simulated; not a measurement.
{"formula": "ScMg2TiCu4", "space_group": "P4/mmm", "property": "electric field gradients and quadrupole couplings", "method": {"name": "r²SCAN", "program": "dft", "known_error": "In our tests on 74 crystals, 83 quadrupole couplings of various elements lay typically 10% from the measured ones, and within 25% four times in five, though small ones can be far off."}, "notes": ["The gradients are for atoms at rest. Vzz is the tensor's principal value of largest size. A coupling is the size of eQVzz/h, for the isotope's tabulated quadrupole moment Q (Stone, IAEA, INDC(NDS)-0833, 2021). A site's number counts its element's sites in the structure's order."], "caution": "Some of these results are doubtful; see the notes after them.", "structure": {"cell": {"a": 4.42, "c": 6.215}, "sites": [["Sc", "1a", 0, 0, 0], ["Mg", "1b", 0, 0, 0.5], ["Mg", "1c", 0.5, 0.5, 0], ["Ti", "1d", 0.5, 0.5, 0.5], ["Cu", "4i", 0, 0.5, 0.2705]], "relaxed_in": "r²SCAN", "starting_structure": "a calculated one from the Open Quantum Materials Database"}, "values": {"sites": {"Sc": {"Vzz_1e21_V_per_m2": -0.22, "asymmetry": 0.0, "isotope": "45Sc", "quadrupole_coupling_size_MHz": 1.19, "highest_NQR_line_MHz": 0.255}, "Mg1": {"Vzz_1e21_V_per_m2": 0.75, "asymmetry": 0.0, "isotope": "25Mg", "quadrupole_coupling_size_MHz": 3.59, "highest_NQR_line_MHz": 1.08}, "Mg2": {"Vzz_1e21_V_per_m2": -0.64, "asymmetry": 0.0, "isotope": "25Mg", "quadrupole_coupling_size_MHz": 3.09, "highest_NQR_line_MHz": 0.928}, "Ti": {"Vzz_1e21_V_per_m2": 0.18, "asymmetry": 0.0, "isotope": "49Ti", "quadrupole_coupling_size_MHz": 1.07, "highest_NQR_line_MHz": 0.229}, "Cu": {"Vzz_1e21_V_per_m2": -0.38, "asymmetry": 0.7, "Vzz_axis": "at right angles to c", "isotope": "63Cu", "quadrupole_coupling_size_MHz": 2.03, "highest_NQR_line_MHz": 1.1}}}, "ground_state": {"method": "r²SCAN", "program": "dft", "energy_above_hull_meV_per_atom": 32, "magnetic_order": "none"}, "notes_on_the_results": {"notes": ["At Cu, a coarser mesh of k-points changes the gradient by 8%.", "By Löwdin's projections, Cu's d orbitals hold 9.74 electrons, and dxy + dx²−y² − (dxz + dyz)/2 − dz² is +0.02, with z along the axis of Vzz. These counts move charge from anions to cations, so they compare only between sites with like neighbours, and to about 0.03 electron. A positive imbalance makes Vzz more positive, but uneven p orbitals, which aren't counted, often outweigh it.", "At Sc, Mg1, Mg2 and Ti, a coarser mesh of k-points may change the gradient by up to a quarter, or by 0.04 × 10²¹ V/m² where it is small."]}, "run_times": {"this_property": ["r²SCAN single point with electric field gradients (8 atoms, 3,042 k-points): 13 s on 16 vCPUs (AMD EPYC).", "r²SCAN single point with electric field gradients (8 atoms, 1,400 k-points): 22 s on 4 vCPUs (AMD EPYC).", "r²SCAN single point (8 atoms, 720 k-points): 23 s on 4 vCPUs (AMD EPYC).", "Together these used 6.5 vCPU-minutes."]}}